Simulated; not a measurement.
{"formula": "Mg4Ag2Al", "space_group": "R-3m", "property": "electric field gradients and quadrupole couplings", "method": {"name": "r²SCAN", "program": "dft", "known_error": "In our tests on 74 crystals, 83 quadrupole couplings of various elements lay typically 10% from the measured ones, and within 25% four times in five, though small ones can be far off."}, "caution": "Some of these results are doubtful; see the notes after them.", "structure": {"cell": {"a": 4.651, "c": 22.248}, "sites": [["Mg", "6c", 0, 0, 0.1309], ["Mg", "6c", 0, 0, 0.3858], ["Ag", "6c", 0, 0, 0.2562], ["Al", "3a", 0, 0, 0]], "relaxed_in": "r²SCAN", "starting_structure": "a calculated one from the Alexandria database"}, "values": {"sites": null}, "ground_state": {"method": "r²SCAN", "program": "dft", "energy_above_hull_meV_per_atom": 82, "magnetic_order": "none"}, "notes_on_the_results": {"notes": ["The gradients are for atoms at rest. Vzz is the tensor's principal value of largest size, in 10²¹ V/m², and η its asymmetry. C_Q is the size of eQVzz/h, for ²⁷Al, which has spin 5/2 and Q = +146.6 mb (Stone, IAEA, INDC(NDS)-0833, 2021). A site's number counts its element's sites in the structure's order. None is given as a value, since a gradient at Al didn't settle.", "The gradient at Al didn't settle, since its Vzz of about +0.06 changes by 0.05 on a coarser mesh of k-points.", "Vzz at other sites: Mg1 −0.89, Mg2 +0.97, Ag −0.23. Vzz at Ag is unsure, since it changes much with the k-points.", "At another element's site that isn't called unsure, a coarser mesh of k-points may change the gradient by up to a quarter, or by 0.04 × 10²¹ V/m² where it is small."]}, "run_times": {"this_property": ["r²SCAN single point with electric field gradients (7 atoms, 2,916 k-points): 8 s on 16 vCPUs (AMD EPYC).", "r²SCAN single point with electric field gradients (7 atoms, 1,372 k-points): 22 s on 4 vCPUs (Intel Xeon).", "Together these used 3.6 vCPU-minutes."]}}